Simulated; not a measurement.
{"formula": "Rh3InSnS2", "space_group": "R-3m", "property": "refractive index and optical absorption", "method": {"name": "r²SCAN by independent particles, moved to HSE06's gap, without excitons, local fields, phonons or spin–orbit coupling", "program": "dft", "known_error": "In our test on PbTe, whose gap spin–orbit coupling nearly closes, this method falsely made it a solar cell of 28% efficiency."}, "notes": ["The onsets share the error of HSE06's gap. In our tests on 13 compounds of Ru, Rh or Os without moments, to which it gave under 2.3 eV, HSE06's gap was always wider than the measured one, by 0.35 eV on average.", "Coordinates of k are in the reciprocal axes of the conventional cell.", "The remaining notes are on the crystal's structure and ground state.", "The ground state's two gaps alone don't show whether spin–orbit coupling has inverted the bands.", "With spin–orbit coupling a gap in r²SCAN is usually too narrow, unless the bands are inverted, so it needn't be nearer the real one than the gap without."], "caution": "Some of these results are doubtful; see the notes after them.", "structure": {"cell": {"a": 5.614, "c": 13.685}, "sites": [["Rh", "9d", 0.5, 0, 0.5], ["In", "3a", 0, 0, 0], ["Sn", "3b", 0, 0, 0.5], ["S", "6c", 0, 0, 0.2856]], "relaxed_in": "r²SCAN", "starting_structure": "a calculated one from the Open Quantum Materials Database"}, "values": {"refractive_index_at_long_wavelengths": 5.42, "electronic_permittivity": 29.4, "refractive_index_at_589_nm": 2.7, "refractive_index_at_589_nm_by_polarisation": {"across c": 2.69, "along c": 3.22}, "birefringence_at_long_wavelengths": 1.642, "birefringence_at_589_nm": 0.533, "abbe_number": null, "onset_of_direct_absorption_at_1_per_μm_eV": 0.52, "onset_above_band_gap_eV": 0.09, "onset_of_direct_absorption_at_10_per_μm_eV": 0.77, "direct_absorption_at_589_nm_per_μm": 70, "efficiency_of_an_ideal_solar_cell_0.5_μm_thick_by_direct_absorption_percent": 11.0}, "ground_state": {"method": "r²SCAN", "program": "dft", "energy_above_hull_meV_per_atom": 0, "magnetic_order": "none"}, "notes_on_the_results": {"notes": ["Spin–orbit coupling takes much of HSE06's gap, so this spectrum, which lacks it, may be far from the real one.", "Every transition is moved up by 0.07 eV, which makes the least direct gap 0.43 eV, as in HSE06. That is also its band gap.", "The transition across r²SCAN's least direct gap, at the zone-boundary point k = (0, 0, 1.5), is allowed: its Kane energy 2|p|²/m is 1.59 eV, as a mean over polarisations (2.4 across c and 0.00 along c). That is summed over the 2 transitions within about 0.03 eV of the lowest.", "Some polarisation reaches 1 per μm at 0.48 eV, and at 0.75 eV all of them do, a spread of 0.26 eV. By axis, it is first reached at 0.48 eV across c and 0.75 eV along c.", "Up to 7 eV, the mean ε₂, smoothed by 0.1 eV, has peaks of 35 at 1.5 eV and 15 at 3.4 eV.", "Light of 589 nm lies above the direct gap, so the index there is the real part of a complex one, which we haven't tested and which can change fast with the wavelength. The mean index doesn't rise from 656 nm to 486, where it is 4.09 and 2.89, so it has no Abbe number.", "Sunlight (AM1.5G) offers 66.8 mA/cm² above the band gap of 0.43 eV, of which a film 500 nm thick on a mirror, with no reflection at its front, absorbs 65.0. With only the radiative loss of a perfect absorber with that gap, a film's efficiency would be 11.0%.", "Spin–orbit coupling, which is left out, narrows the least direct gap by 0.14 eV, and may move the onsets by as much. A solar cell's efficiency could be far from this one.", "The remaining notes are on the crystal's structure and ground state.", "In r²SCAN, a gap as narrow as this crystal's is often half the real one, or less."]}, "run_times": {"this_property": ["HSE06 single point with band energies, 2 runs (7 atoms, 5×5×5 k-mesh): 26 s (bands at 7 k-points) and 27 s (bands at 3 k-points) on 16 vCPUs (AMD EPYC).", "HSE06 single point (7 atoms, 5×5×5 k-mesh): 13 s on 16 vCPUs (AMD EPYC).", "r²SCAN single point with independent-particle optics (7 atoms, 7×7×7 k-mesh, 86 bands, k·p interpolation between the k-points): 39 s on 4 vCPUs (AMD EPYC).", "r²SCAN single point with independent-particle optics (7 atoms, 7×7×7 k-mesh, 1 k-point for the optics, 25 empty bands): 14 s on 4 vCPUs (AMD EPYC).", "Together these used 21 vCPU-minutes."]}}